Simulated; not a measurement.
{"formula": "Sr3RhTi2O9", "space_group": "P-3m1", "property": "surface energy and work function", "of": {"face": "(0 0 0 1)", "termination": "half a plane of Rh, with SrO3 at 1.14 Å beneath it as cut"}, "method": {"name": "r²SCAN on a slab", "program": "dft", "known_error": "In our r²SCAN tests on four faces of Fe and Ni, work functions were 0.25 to 1.0 eV too low, and Fe's mean surface energy matched measurement; other magnets' are untested."}, "notes": ["The slab was started in the crystal's magnetic order, and no other was tried at the face.", "The surface stress is rough: in our test on one face of a metal, it went from 0.8 to 1.9 N/m with the mesh and the thickness.", "The moments are sizes, for each element's outermost atoms, however deep those lie. Each is within a sphere whose radius is about 0.4 of its atom's shortest bond, so a change in that bond at the face changes the value by that alone.", "The cut leaves half of one plane on each side, and a face that ends in a whole plane can have very different values.", "The cut breaks 22.7 Sr–O (2.76 Å) and 11.3 Rh–O (1.97 Å) bonds per nm², for the two new faces together.", "The slab is bare and stoichiometric. A learned potential (PET-OMat) chose its cut and starting positions, from which r²SCAN relaxed it. A reconstruction may have been missed, and no other thickness was tried.", "The remaining notes are on the crystal's structure and ground state.", "Without a U, r²SCAN can turn an insulating oxide or halide with moments into a metal.", "r²SCAN can give a metal moments that are too large, or that the real one lacks, and can choose the wrong order."], "caution": "The crystal's structure or ground state is in some doubt; see the notes after the results.", "structure": {"cell": {"a": 5.525, "c": 6.774}, "sites": [["Sr", "1a", 0, 0, 0], ["Sr", "2d", "1/3", "2/3", 0.3341], ["Rh", "1b", 0, 0, 0.5], ["Ti", "2d", "1/3", "2/3", 0.8336], ["O", "3e", 0.5, 0, 0], ["O", "6i", 0.1678, 0.8322, 0.6684]], "relaxed_in": "r²SCAN", "starting_structure": "a calculated one from the Alexandria database", "slab": {"atoms": 60, "thickness_A": 13.5, "surface_cell": {"a": 5.52, "b": 9.57, "gamma": 90.0}}}, "values": {"surface_energy_J_per_m2": 1.77, "work_function_eV": 4.45, "tensile_surface_stress_averaged_over_directions_N_per_m": -2.5, "outer_atoms_move_out_from_slab_middle_A": {"Rh": -0.61}, "moment_within_spheres_of_topmost_atoms_μB": {"Rh": 0.39}, "their_moment_within_spheres_in_the_crystal_μB": {"Rh": 0.49}}, "ground_state": {"method": "r²SCAN", "program": "dft", "energy_above_hull_meV_per_atom": 0, "magnetic_order": "ferromagnetic"}, "notes_on_the_results": {"notes": ["The remaining notes are on the crystal's structure and ground state.", "The Rh ions lie on a symmetry axis and, by a rough count from the net moment, may have their d level partly filled. Uniform strains that split it led to no clearly lower state, but no run started from a Jahn–Teller distortion that alternates from ion to ion. So r²SCAN could have missed a gap that needs such a distortion, or an order of the orbitals or charges.", "The ground state's Fermi level lies about 0.2 eV below a gap of about 1.8 eV, with 1 hole between them for every 15 atoms.", "The ground state leaves out spin–orbit coupling, which is strong on Rh, and can change or remove the moments, and with them the order and any gap."]}, "run_times": {"this_property": ["The learned potential PET-OMat, first guess at the structure, which DFT may not use (15 atoms): 10 s on 4 vCPUs (AMD EPYC).", "The learned potential PET-OMat, screening and relaxations of candidate slabs, 3 runs (at most 96 atoms): from 38 s (1 face) to 6.4 min (13 faces) on 16 vCPUs, summing to 9.3 min.", "r²SCAN relaxation in a fixed cell, 3 runs (spin-polarised, cell with vacuum): from 4.0 min (45 atoms, 49 k-points, 8 steps) to 5.2 min (45 atoms, 42 k-points, 6 steps) on 16 vCPUs (Intel Xeon), summing to 14 min.", "r²SCAN single point, 6 runs (spin-polarised): from 63 s (30 atoms, 600 k-points) to 5.6 min (45 atoms, 100 k-points, cell with vacuum) on 16 vCPUs, summing to 21 min.", "Together these used 12 vCPU-hours.", "These runs were for 3 cuts of its faces together."]}}